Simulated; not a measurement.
{"fragment": "Ru(Me-amd)2(CO)2", "formula": "RuC10H18N4O2", "covered_by": "Me-amd*, 3 in the cell, or 1.8 a nm²", "abbreviations": {"Me-amd": "N,N'-dimethylacetamidinate, C4H9N2"}, "face": "Ru(10-15)", "about": "Part of a network of reactions for the thermal atomic layer deposition of Ru on itself. The slab was cut from the crystal at rev-vdW-DF2's lattice (a = 2.711, c = 4.276 Å), and is 7.2 Å thick, with its lowest 50% of atoms held. It has narrow (0001) terraces, between steps of both close-packed sorts. In rev-vdW-DF2's tests of this slab with Cl, CO and an adatom, a finer k-mesh than the energies' moved an energy of adsorption by up to 0.01 eV (0.6%), a wider cell (where the site was the same) by 0.01 eV (0.6%), and more held layers by 0.13 eV (7.0%), where the percentages are of those energies' mean size.", "method": "Plane-wave PAW DFT in our DFT code. rev-vdW-DF2 made the structures and vibrations, from starts that learned potentials proposed, and r²SCAN+rVV10, optB88-vdW and RPBE are single points on those structures. optB88-vdW is close kin to rev-vdW-DF2, so their agreement shows little. RPBE has no dispersion, so it binds large fragments too weakly, to the slab and to each other. A star marks what is adsorbed. Energies are electronic, with no zero-point energy unless they say so. PET-MAD ran with D3 dispersion. The slab is Ru100, with its lowest 50 atoms held, in a cell of 1.69 nm² by 25 Å, with a dipole correction. Its k-mesh is 2×2 shifted for structures and 2×2 shifted for energies, which are extrapolated from a Gaussian smearing of 0.2 eV. Each energy had a search for lower electronic states. rev-vdW-DF2's also tested for a magnet, and the other methods have spin only where it found one. In a bond or a structure the slab's atoms are marked (s) and the layer's (l), and z is from the slab's highest atom under the layer alone. Atoms count as bonded within 1.22 times the sum of their covalent radii plus 0.1 Å, and hollows of different stacking aren't told apart. Wavenumbers are with the slab held still, so by the reduced mass the stretch of a bond to one of its atoms is too low, by up to about half where that atom is much the lighter. The layer is held still too, so the stretch of a heavy atom's bond to one of its light atoms can be several times too low. The layer's copies are spectators, and whatever the equation names is added to them. Every structure has that same count, which stay whole on the slab but are arranged anew, and its energy is taken against the layer alone, as its own search arranged it, which needn't be the lowest way. What is added can squeeze the spectators into the rest of a small cell, which can cost more than on a wide face at this coverage. Only a metal atom that is added, bare or in a complex, may bond to spectators, and not if one of its ligands is their like. Any other bond to one counts as another species, and so as another step. Whether such a layer would form, or last at a process's temperature, isn't tested here.", "the_layer_alone_in_rev-vdW-DF2": {"copies_by_their_bonds": {"N to 1 Ru (×2)": 3}}, "known_errors": ["Against 9 binding energies of H, O and small molecules on Ru, Rh and Ir, derived from measurements, the mean absolute error was 0.33 eV (29% of the mean size) in rev-vdW-DF2, 0.49 (43%) in r²SCAN+rVV10, 0.33 (29%) in optB88-vdW and 0.29 (25%) in RPBE. In rev-vdW-DF2, all of them were too strong. RPBE's error is mostly that of NH₃ and two alkanes, which it binds too weakly or not at all. In rev-vdW-DF2, 7 differences between them of over 0.2 eV (0.61 on average) were 25% off, and 100% had the right sign. So rev-vdW-DF2 missed our pass mark (0.2 eV and 25%, with differences under 50% off and 85% right in sign). Trends between faces are barely tested. No measured case had a halogen, a precursor or a large ligand, or was on Mo or a compound.", "In all 26 whole reactions that were checked against tabulated enthalpies (of metal halides, carbonyls and RuO₄), all four methods put the way from the gaseous precursor to the film too far uphill, by a mean 1.6 to 1.9 eV a molecule (47% to 57% of the mean size). Their spread doesn't show this error, and how it's shared among the steps is unknown.", "That check is of clean faces. Among spectators only two values were checked, water's binding among O on Ru and CO's barrier to burning among O on Rh (with 0.44 of a layer, against the measured 0.5), and the mean absolute error was 0.18 eV (20% of the mean size) in rev-vdW-DF2, 0.33 (37%) in r²SCAN+rVV10, 0.18 (21%) in optB88-vdW and 0.27 (30%) in RPBE. These are too few for a pass.", "A lower arrangement may exist. A fragment that is no step's reactant has seldom had such a start.", "Of 161 random states and tops on covered faces, a search twice as long from another seed found one lower by over 0.1 eV for 29 (18%), by 1.12 eV at most, and only a higher one for 25. It found one for 1 of the 2 that had none.", "In 14 random cases with no spin in the narrower cells, VASP's r²SCAN+rVV10 gave the saddles' heights over their two ends within 0.008 eV of this program's on average (1.0% of their mean size), and 0.04 eV at worst."], "search": "The learned potential PET-MAD relaxed 56 starts, and then 64 changes to the lowest. The starts brought the free molecule down onto the layer or into a hole in it, or took its poses from the clean face, so a lower form may lie behind a barrier. One more had DFT's state on the clean face, held while the spectators settled. Some were set aside, as it broke up (2 starts). Another learned potential relaxed the lowest again. DFT relaxed 6 of the proposed structures. The given state is from one that was taken from the path of a step.", "reaction": "Ru(Me-amd)2(CO)2(g) → Ru(Me-amd)2(CO)2*", "its_energy_eV": {"covered": {"rev-vdW-DF2": -4.02, "r²SCAN+rVV10": -4.81, "optB88-vdW": -4.09, "RPBE": 0.99, "range": "5.80 eV, 167% of their mean size (0.79 eV without RPBE)", "signs": "differ, but only by RPBE's"}, "clean": {"rev-vdW-DF2": -5.67, "r²SCAN+rVV10": -6.44, "optB88-vdW": -5.54, "RPBE": -1.88}}, "rise_from_the_clean_face_eV": {"rev-vdW-DF2": 1.65, "r²SCAN+rVV10": 1.63, "optB88-vdW": 1.45, "RPBE": 2.87, "range": "1.42 eV, 75% of their mean size (0.20 eV without RPBE)", "signs": "agree"}, "entrance": "PET-MAD pressed the molecule through the layer onto the slab and lifted it off in several ways, and DFT relaxed only the highest point of the lowest one or two, with the height of its centre held and springs that keep its bonds from stretching far, which can raise it. A point whose layer then moved by over 0.8 Å is passed over, so the easiest way in may be lower. It lay 5.3 Å from the slab, and at -0.21 eV against the free molecule in rev-vdW-DF2. So no clear barrier over the gas was seen, but the potential may hide one further in. The layer moved by up to 0.7 Å in that relaxation, so a point further in may lie higher.", "in_rev-vdW-DF2": {"bonded": "Ru to 2 Ru; N to 1 Ru (×4); C to 1 Ru (×2); O to 1 Ru", "bonded_on_the_clean_face": "Ru to 2 Ru; N to 1 Ru (×3); C to 1 Ru (×3); N to 2 Ru; O to 1 Ru", "bonds_to_the_slab_Å": {"Ru1–Ru(s)": [2.69, 2.79], "N6–Ru(s)": [2.1], "C7–Ru(s)": [2.18], "N12–Ru(s)": [2.07], "N21–Ru(s)": [2.06], "N27–Ru(s)": [2.26], "C32–Ru(s)": [2.04], "O33–Ru(s)": [2.11]}, "own_bonds_Å": {"Ru1–N6": 2.07, "C2–N6": 1.45, "N6–C7": 1.41, "C7–C8": 1.5, "Ru1–N12": 2.39, "C7–N12": 1.42, "N12–C13": 1.46, "C17–N21": 1.46, "N21–C22": 1.32, "C22–C23": 1.51, "Ru1–N27": 2.25, "C22–N27": 1.38, "N27–C28": 1.46, "Ru1–C32": 1.93, "C32–O33": 1.25, "Ru1–C34": 1.86, "C34–O35": 1.18}, "bader_charge_e": -1.21, "bader_charges_e": {"Ru1": 0.82, "C2": 0.35, "N6": -1.01, "C7": 0.6, "C8": 0.02, "N12": -1.0, "C13": 0.32, "C17": 0.33, "N21": -1.12, "C22": 0.96, "C23": 0.01, "N27": -1.03, "C28": 0.31, "C32": 0.52, "O33": -1.14, "C34": 0.79, "O35": -1.16}, "work_function_eV": {"the_layer_alone": 3.34, "with_it": 3.11}, "wavenumbers_cm-1": "50 65 78 96 97 110 120 150 154 162 165 179 183 193 204 214 226 228 236 245 256 278 283 293 307 323 330 351 371 381 409 425 429 441 474 494 502 514 518 530 536 549 591 609 615 730 797 889 963 991 999 1022 1024 1061 1074 1079 1090 1095 1119 1121 1128 1129 1159 1226 1289 1302 1341 1347 1353 1369 1374 1382 1390 1393 1399 1406 1410 1417 1419 1424 1428 1439 1449 1457 1464 1518 1857 2826 2841 2869 2897 2901 2906 2922 2933 2963 2972 2978 2989 3026 3046 3047 3060 3076 3084", "to_the_nearest_spectators_Å": ["H5–H(l) 1.90", "H19–H(l) 2.09", "C28–N(l) 2.90"], "structure_Å": "Ru1 0.00 0.00 1.79; C2 0.86 -2.81 2.72; H3 0.64 -2.56 3.78; H4 1.89 -2.52 2.49; H5 0.76 -3.89 2.57; N6 -0.03 -2.07 1.84; C7 -1.40 -2.34 1.74; C8 -2.03 -3.55 2.37; H9 -1.38 -4.42 2.26; H10 -2.98 -3.80 1.87; H11 -2.23 -3.38 3.45; N12 -2.11 -1.11 1.65; C13 -3.48 -1.11 2.15; H14 -3.95 -0.16 1.91; H15 -4.09 -1.89 1.64; H16 -3.50 -1.28 3.24; C17 -3.75 2.18 2.76; H18 -3.53 1.57 3.65; H19 -4.62 1.75 2.25; H20 -4.01 3.20 3.07; N21 -2.63 2.18 1.82; C22 -1.41 2.40 2.26; C23 -1.17 3.01 3.62; H24 -0.37 2.50 4.17; H25 -2.07 2.99 4.24; H26 -0.87 4.06 3.49; N27 -0.33 2.19 1.42; C28 0.85 2.95 1.82; H29 1.20 2.72 2.84; H30 1.67 2.64 1.15; H31 0.68 4.04 1.71; C32 1.74 0.18 0.99; O33 2.86 0.57 1.38; C34 0.57 0.21 3.55; O35 1.05 0.33 4.61; Ru(s) 0.93 -0.30 -0.83; Ru(s) -1.75 -0.29 -0.22; Ru(s) -0.37 -2.57 -0.17; Ru(s) -3.05 2.19 -0.20; Ru(s) -0.51 2.04 -0.83; Ru(s) 4.13 1.44 -0.06; H(l) 0.33 -5.63 3.21; H(l) -5.95 3.00 1.24; N(l) 3.35 4.40 1.97"}, "notes": ["Ru(Me-amd)2(CO)2* is bound differently on the clean face (Ru to 2 Ru; N to 1 Ru (×3); C to 1 Ru (×3); N to 2 Ru; O to 1 Ru), so the two faces' values are of unlike states."], "doubts": ["Some of these results are doubtful; see the notes after them."], "notes_on_the_results": {"doubts": ["In rev-vdW-DF2 1 of 4 starts of Ru(Me-amd)2(CO)2* on the clean face didn't stay as they were. The lowest of those became Ru(Me-amd)(CO)2* + Me-amd*, 0.19 eV below the given state, which may be short-lived."]}, "run_times": ["a search for a fragment's layers with the learned potential PET-MAD (220 atoms): 7,335 s on 16 vCPUs (AMD EPYC).", "anneals by molecular dynamics, and relaxations with a learned potential, and not DFT (145 atoms): 149 s on one shared H100.", "relaxations with a learned potential, and not DFT, 2 runs (145 to 180 atoms): 2 to 4 s each on one shared H100.", "rev-vdW-DF2 relaxation of a slab in our DFT code, 10 runs (145 to 180 atoms): 634 to 5,081 s each on 16 vCPUs (AMD EPYC, Intel Xeon).", "rev-vdW-DF2 single point on a slab in our DFT code, with a search for lower electronic states, 6 runs (145 to 180 atoms): 75 to 3,016 s each on 16 vCPUs (AMD EPYC, Intel Xeon).", "a search for a fragment's poses with the learned potential PET-MAD (135 atoms): 2,408 s on 16 vCPUs (AMD EPYC).", "a search for a fragment's poses among spectators with the learned potential PET-MAD (180 atoms): 3,581 s on 16 vCPUs (AMD EPYC).", "a search for spectators' places around a held fragment with the learned potential PET-MAD (180 atoms): 721 s on 16 vCPUs (Intel Xeon).", "r²SCAN+rVV10 single point on a slab in our DFT code, with a search for lower electronic states, 4 runs (145 to 180 atoms): 287 to 1,068 s each on 16 vCPUs (AMD EPYC, Intel Xeon).", "optB88-vdW single point on a slab in our DFT code, with a search for lower electronic states, 4 runs (145 to 180 atoms): 97 to 359 s each on 16 vCPUs (AMD EPYC, Intel Xeon).", "RPBE single point on a slab in our DFT code, with a search for lower electronic states, 4 runs (145 to 180 atoms): 59 to 113 s each on 16 vCPUs (AMD EPYC).", "rev-vdW-DF2 force constants of an adsorbate by finite differences in our DFT code, 6 runs (180 atoms): 1,563 to 2,603 s each on 16 vCPUs (AMD EPYC, Intel Xeon).", "rev-vdW-DF2 relaxation with a molecule's height held in our DFT code, with the learned potential PET-MAD choosing the steps, 2 runs (180 atoms): 933 to 1,230 s each on 16 vCPUs (AMD EPYC)."]}